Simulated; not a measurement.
{"formula": "CoSi", "space_group": "C2/m", "property": "plasma frequency and Fermi velocity", "method": {"name": "r²SCAN", "program": "The DFT code and BoltzTraP2 26.3.1", "known_error": "In our tests on 28 metals, its plasma frequencies missed the measured ones by 13% in the median and were mostly too high, most of all in the magnets Fe and FeSn, at 1.7 and 2.6 times the measured."}, "notes": ["BoltzTraP2 interpolated the bands from 1746 irreducible k-points. The sums over the Fermi surface are at 300 K, without spin–orbit coupling. The plasma frequency is Drude's, unscreened. All electrons are taken to have one mean free path λ, which isn't calculated. Correlations that make electrons heavier are left out.", "These are the figures of the magnetic order that is given, and can change much with that order.", "The remaining notes are on the crystal's structure and ground state.", "r²SCAN puts the magnetic metals Cr, Fe and Co too low in energy beside many of their compounds, so one that has been made can seem unstable, most of all where that element is among its competing phases."], "caution": "The crystal's structure or ground state is in some doubt; see the notes after the results.", "structure": {"cell": {"a": 8.143, "b": 2.737, "c": 3.926, "beta": 104.47}, "sites": [["Co", "4i", 0.1148, 0, 0.3047], ["Si", "4i", 0.3783, 0, 0.1848]], "relaxed_in": "r²SCAN", "starting_structure": "a calculated one from the Alexandria database"}, "values": {"plasma_frequency_eV": 2.15, "rms_fermi_velocity_1e5_m_per_s": 2.2, "resistivity_times_mean_free_path_1e-16_ohm_m2": 33.1, "lowest_plasma_frequency_eV": 1.58, "highest_plasma_frequency_eV": 2.81, "resistivity_times_mean_free_path_along_best_axis_1e-16_ohm_m2": 22.5, "resistivity_times_mean_free_path_along_worst_axis_1e-16_ohm_m2": 50.4}, "ground_state": {"method": "r²SCAN", "program": "dft", "energy_above_hull_meV_per_atom": 90, "magnetic_order": "antiferromagnetic"}, "notes_on_the_results": {"notes": ["The plasma frequency is 2.81 eV at 2° from c, 1.87 along b and 1.58 at 2° from the normal to the bc plane, with a root mean square of 2.15. On their own k-mesh, these sums have 0.39 states per eV and atom at the Fermi level.", "The resistivity times λ is 22.5 × 10⁻¹⁶ Ω m² at 15° from the normal to the ab plane, 38.3 at 15° from a and 50.4 along b, with a harmonic mean of 33.1.", "The remaining notes are on the crystal's structure and ground state.", "The crystal lies 90 meV per atom above another structure of this formula, a measured one (COD 1010036) in space group P2_13.", "DFT often gives a metal weak moments that the real one lacks, so this one's may not be real."]}, "run_times": {"this_property": ["r²SCAN single point with band energies, 6 runs (8 atoms, 2,688 k-points, spin-polarised): from 22 s (bands at 250 k-points) to 44 s (bands at 873 k-points) on 16 vCPUs, summing to 2.9 min.", "BoltzTraP2, band interpolation and Boltzmann transport, 3 runs (8 atoms, 8 bands): from 5 s (250 irreducible k-points) to 15 s (1,746 irreducible k-points) on 4 vCPUs (AMD EPYC), summing to 26 s.", "Together these used 48 vCPU-minutes."]}}